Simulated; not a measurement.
{"material": "amorphous Ta₉₁Nb₉ oxide", "family": "optical oxide films and glasses", "design": {"base": "Ta", "second": "Nb", "second_percent": 9, "third": null, "third_percent": 0, "fourth": null, "fourth_percent": 0}, "nominal_atomic_percent": {"Nb": 2.57, "O": 71.43, "Ta": 26.0}, "method": "One cell of this glass, which learned potentials quenched from the melt and DFT then relaxed. One cell's values scatter about the glass's. Springs kept the hot anions from pairing. So fast a quench leaves more disorder than a real glass has, and the composition may really crystallise or unmix. VASP then calculated the cells in r²SCAN+rVV10 at one k-point, without spin. A cell counts as relaxed if no force is over 0.15 eV/Å. A learned potential proposes how the ions follow a strain or a field, and directions in which it slides are pinned. That can leave one cell's modulus a fifth too high. The moduli are Voigt's averages, an upper bound. Neighbours are counted within 1.32 times the cation's usual distance to its three nearest anions, and their means are over the cations. The mean bond length averages each kind of bond's median. The formation energy is from the elements' crystals and molecules, whose runs had their own cutoff and k-meshes, with no correction. The electrons' responses are plain r²SCAN's. The spectrum is of independent electrons on a finer mesh, with the empty bands raised by HSE06's shift. Tauc's line is fitted where α is 30,000 to 200,000 per cm, and no gap is given where it ends well below the cells' lowest transitions. The index is at 633 nm, from ε∞ in a finite field, with that spectrum's dispersion.", "check_against_measurements": {"summary": "Against measurements on dense films and bulk glasses of oxides and oxynitrides, this method's mean error, and its root-mean-square error in a change, were: density 1% low and 5% (45 cases); Young's modulus 18% low and 21% (29 cases); index 1% high and 3% (34 cases); dielectric constant κ 3% low and 37% (76 cases); Tauc gap 13% low and 23% (31 cases, and 1 with no value). Over amorphous materials of all sorts, they were 1% high and 2% for 50 bond lengths, and 1% high and 13% for 53 coordination numbers. No formation energy or thermal conductivity was compared.", "properties": {"density": {"bar": "met", "least_change_taken_as_resolved": "12%"}, "Young's modulus": {"bar": "missed, with an error in a change of 21% (23% among films), against a bar of 11% and 64% for predicting no change", "least_change_taken_as_resolved": "26%"}, "refractive index": {"bar": "missed, with an error in a change of 4.1% among films, against a bar of 3.5% and 19% for predicting no change", "least_change_taken_as_resolved": "7%"}, "dielectric constant κ": {"bar": "missed, with an error in a change of 37% (45% among films), against a bar of 15% and 90% for predicting no change", "least_change_taken_as_resolved": "57%"}, "Tauc gap": {"bar": "missed, with an error in a change of 23%, against a bar of 9% and 39% for predicting no change", "least_change_taken_as_resolved": "26%"}, "mean bond length": {"bar": "missed, with an error in a change of 2.7% among films, against a bar of 2% and 22% for predicting no change", "least_change_taken_as_resolved": "4%"}, "mean coordination number": {"bar": "missed, with an error in a change of 13% (15% among films), against a bar of 10% and 69% for predicting no change", "least_change_taken_as_resolved": "17%"}}}, "atoms_in_the_cell": {"Nb": 2, "O": 70, "Ta": 26}, "density_g_per_cm3": 6.689, "youngs_modulus_gpa": 89.751, "mean_coordination": 5.643, "mean_bond_length_angstrom": 1.939, "formation_energy_ev_per_atom": -2.996, "bulk_modulus_gpa": 71.53, "shear_modulus_gpa": 34.763, "failures": [], "structure_from_the_learned_potential": {"cubic_cell_side_angstrom": 11.573, "positions_angstrom": {"Nb": [[10.142, 4.51, 5.171], [3.214, 5.63, 1.346]], "O": [[1.883, 2.895, 3.972], [4.549, 1.883, 1.434], [3.717, 0.907, 7.808], [8.677, 1.608, 10.471], [0.618, 10.143, 1.548], [9.238, 0.911, 7.041], [4.4, 4.523, 2.463], [11.43, 8.936, 10.664], [10.886, 3.001, 2.43], [1.605, 7.114, 9.341], [1.466, 1.417, 8.689], [1.972, 1.155, 1.938], [5.521, 9.074, 0.722], [6.194, 2.872, 10.674], [2.871, 8.955, 11.551], [9.24, 10.583, 11.186], [3.608, 5.539, 11.154], [0.13, 7.749, 7.028], [10.897, 0.753, 0.555], [4.419, 8.097, 4.268], [9.421, 2.85, 5.145], [6.354, 9.365, 9.451], [6.432, 9.613, 3.364], [10.431, 5.215, 1.115], [1.092, 9.613, 8.377], [6.631, 0.391, 0.454], [2.146, 10.878, 6.614], [3.682, 10.223, 9.187], [11.036, 10.36, 6.268], [5.784, 0.535, 9.539], [1.475, 6.346, 1.778], [4.426, 7.59, 9.898], [4.719, 3.192, 8.179], [9.138, 5.439, 6.431], [5.58, 8.153, 6.701], [10.342, 6.464, 9.27], [6.913, 3.348, 5.323], [10.815, 7.887, 2.535], [7.404, 5.11, 9.295], [9.877, 9.085, 8.542], [2.301, 3.853, 1.426], [0.308, 5.284, 4.145], [8.701, 10.899, 2.063], [8.017, 10.044, 6.927], [2.321, 4.45, 9.184], [2.532, 3.245, 6.702], [9.53, 9.496, 4.166], [0.075, 4.136, 6.276], [5.508, 5.689, 4.915], [6.259, 0.826, 6.383], [4.086, 11.211, 11.537], [7.98, 0.567, 4.559], [4.212, 7.142, 1.896], [3.436, 10.086, 2.425], [11.099, 0.094, 3.415], [2.744, 8.145, 6.266], [9.555, 5.187, 3.42], [9.507, 3.841, 8.833], [2.88, 5.645, 5.115], [7.943, 7.267, 7.971], [4.58, 2.73, 4.055], [1.473, 11.217, 10.708], [10.762, 11.461, 9.077], [7.342, 2.478, 7.994], [8.475, 4.06, 0.046], [8.683, 2.007, 1.708], [3.948, 6.155, 7.609], [3.544, 2.098, 10.33], [7.272, 4.176, 2.651], [0.96, 9.226, 4.368]], "Ta": [[3.172, 6.19, 9.308], [11.307, 6.079, 2.468], [5.551, 1.52, 7.997], [2.452, 10.537, 0.72], [4.729, 9.295, 10.546], [11.079, 10.769, 10.763], [0.083, 1.349, 2.152], [2.839, 2.757, 8.581], [6.94, 8.751, 7.781], [8.959, 5.576, 8.358], [11.426, 7.997, 8.937], [7.92, 3.291, 9.905], [4.806, 8.85, 2.542], [2.273, 11.247, 8.473], [5.061, 1.426, 11.219], [8.048, 10.514, 3.687], [1.229, 9.198, 6.36], [9.808, 10.728, 7.526], [1.744, 4.173, 5.329], [4.219, 6.953, 5.783], [9.02, 3.869, 1.82], [8.433, 0.554, 0.448], [3.292, 2.727, 2.544], [11.25, 9.675, 3.18], [7.889, 1.825, 6.081], [5.88, 4.121, 3.97]]}}, "structure_relaxed_by_dft": {"cubic_cell_side_angstrom": 11.427, "positions_angstrom": {"Nb": [[10.237, 4.154, 4.96], [3.325, 5.564, 1.226]], "O": [[1.591, 2.469, 3.668], [4.657, 1.714, 1.692], [3.704, 0.975, 8.013], [8.629, 1.56, 10.717], [0.411, 10.041, 1.289], [8.774, 0.538, 6.942], [4.516, 4.302, 2.151], [11.071, 8.986, 10.323], [10.497, 2.952, 2.958], [1.588, 7.279, 9.079], [1.411, 1.58, 8.645], [2.001, 1.059, 1.692], [5.479, 9.011, 0.505], [6.195, 2.413, 10.248], [2.698, 8.664, 0.086], [9.137, 10.425, 11.332], [3.763, 5.535, 10.901], [0.031, 7.875, 6.804], [10.747, 0.947, 0.836], [4.38, 8.096, 4.129], [8.974, 2.817, 5.236], [6.522, 9.224, 9.031], [6.47, 9.406, 3.069], [10.503, 4.902, 1.138], [0.61, 9.866, 8.104], [6.597, 0.291, 0.726], [2.158, 10.856, 6.522], [3.449, 9.974, 9.01], [10.929, 10.566, 5.956], [5.6, 0.088, 9.634], [1.634, 6.297, 1.712], [4.447, 7.696, 9.64], [4.716, 3.234, 8.244], [9.641, 5.173, 6.407], [5.513, 7.956, 6.68], [10.171, 6.531, 9.117], [6.343, 3.002, 5.091], [10.718, 7.745, 2.274], [7.432, 4.954, 9.192], [9.264, 9.17, 8.017], [2.229, 3.816, 1.31], [0.555, 5.072, 4.014], [9.008, 10.668, 2.453], [7.502, 9.602, 5.859], [2.249, 4.567, 9.16], [2.628, 3.299, 6.719], [9.443, 9.016, 4.222], [0.279, 3.382, 5.78], [5.474, 5.73, 4.831], [5.979, 0.754, 6.651], [3.987, 11.006, 11.351], [7.611, 0.502, 4.47], [4.423, 6.944, 1.848], [3.426, 10.004, 2.356], [11.241, 0.067, 3.498], [2.648, 8.203, 6.162], [9.563, 5.281, 3.427], [9.578, 3.691, 8.869], [2.84, 5.624, 5.072], [7.917, 6.875, 7.428], [3.795, 3.241, 4.163], [1.472, 11.066, 10.493], [10.53, 0.213, 9.232], [7.352, 2.45, 7.922], [8.266, 4.043, 0.175], [8.384, 2.086, 1.978], [3.892, 6.066, 7.478], [3.586, 2.175, 10.435], [7.206, 4.397, 2.801], [0.82, 9.129, 4.133]], "Ta": [[3.214, 6.318, 9.15], [11.299, 5.956, 2.42], [5.581, 1.551, 8.324], [2.326, 10.263, 0.724], [4.949, 9.464, 10.144], [10.925, 10.823, 10.88], [0.211, 1.486, 2.466], [2.837, 2.871, 8.654], [7.13, 8.531, 7.381], [8.979, 5.417, 8.201], [11.317, 8.003, 8.727], [8.017, 3.187, 9.884], [4.807, 8.749, 2.352], [2.197, 11.234, 8.405], [5.003, 1.231, 11.296], [7.88, 10.126, 4.047], [1.089, 9.324, 6.038], [10.04, 10.801, 7.57], [2.059, 3.899, 5.093], [4.072, 7.045, 5.689], [8.878, 3.907, 1.965], [8.401, 0.504, 0.877], [3.123, 2.602, 2.366], [10.797, 9.544, 2.996], [7.529, 1.714, 5.978], [5.638, 4.217, 3.866]]}}, "run_times": ["melt and quench on the learned potential PET-MAD-S 1.6 (with VASP's single points, to correct its pressure), 6 runs (98 atoms): 4,353 to 9,616 s each on 4 vCPUs (AMD EPYC, Intel Xeon).", "r²SCAN+rVV10 relaxation in VASP, 6 runs (98 atoms): 650 to 2,480 s each on 16 vCPUs (AMD EPYC, Intel Xeon).", "r²SCAN response to a field in VASP, 4 runs (98 atoms): 1,392 to 2,881 s each on 16 vCPUs (AMD EPYC, Intel Xeon).", "r²SCAN+rVV10 force constants in VASP, 4 runs (98 atoms): 490 to 1,054 s each on 16 vCPUs (AMD EPYC, Intel Xeon).", "r²SCAN+rVV10 elastic constants in VASP, 5 runs (98 atoms): 832 to 1,708 s each on 16 vCPUs (AMD EPYC, Intel Xeon).", "HSE06 levels in VASP, 4 runs (98 atoms): 247 to 355 s each on 16 vCPUs (AMD EPYC, Intel Xeon).", "r²SCAN optical spectrum in VASP, 4 runs (98 atoms): 523 to 988 s each on 16 vCPUs (AMD EPYC, Intel Xeon).", "r²SCAN+rVV10 elastic constants in VASP, with no result: 1,549 s on 16 vCPUs (AMD EPYC)."]}